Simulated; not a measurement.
{"fragment": "C2", "formula": "C2", "face": "Ni₂Al₃(10-11)", "about": "Part of a network of reactions for the thermal atomic layer deposition of Ni2Al3 on itself. The slab was cut from the crystal at rev-vdW-DF2's lattice (a = 4.023, c = 4.895 Å), and is 8.5 Å thick, with its lowest 56% of atoms held and Al outermost. In rev-vdW-DF2 it had the lowest surface energy of 27 endings of 9 low-index faces that aren't polar, each in its smallest cell, at chemical potentials midway between those of the film's equilibria with its two neighbouring solids. In rev-vdW-DF2's tests of this slab with Cl, CO and an adatom, a finer k-mesh than the energies' moved an energy of adsorption by up to 0.01 eV (0.9%), a wider cell (where the site was the same) by 0.01 eV (0.9%), and more held layers by 0.04 eV (2.9%), where the percentages are of those energies' mean size.", "method": "Plane-wave PAW DFT. rev-vdW-DF2 made the structures and vibrations, from starts that learned potentials proposed, and r²SCAN+rVV10, optB88-vdW and RPBE are single points on those structures. optB88-vdW is close kin to rev-vdW-DF2, so their agreement shows little, and RPBE has no dispersion, so it binds large fragments too weakly. A star marks what is adsorbed. Each fragment is alone in its cell on a clean face, where a film that grows is crowded and rough. Energies are electronic, with no zero-point energy unless they say so. The slab is Al60Ni30, with its lowest 50 atoms held, in a cell of 1.21 nm² by 22.5 Å, with a dipole correction. Its k-mesh is 2×2 shifted for structures and 3×3 for energies, which are extrapolated from a Gaussian smearing of 0.2 eV. Each energy had a search for lower electronic states. rev-vdW-DF2's also tested for a magnet, and the other methods have spin only where it found one. Free molecules and solids were relaxed in rev-vdW-DF2 too, in cells and meshes of their own, and each method has one cutoff for them and the slab. Atoms count as bonded within 1.22 times the sum of their covalent radii plus 0.1 Å, and hollows of different stacking aren't told apart. Wavenumbers are with the slab held still, so by the reduced mass the stretch of a bond to one of its atoms is too low, by up to about half where that atom is much the lighter.", "search": "The learned potential PET-MAD relaxed 40 starts, which were made by docking it at random sites. It then tried 16 changes to the lowest. Another learned potential relaxed 48 more starts. DFT relaxed 3 of the proposed structures.", "known_errors": ["Against 9 binding energies of H, O and small molecules on Ru, Rh and Ir, derived from measurements, the mean absolute error was 0.33 eV (29% of the mean size) in rev-vdW-DF2, 0.49 (43%) in r²SCAN+rVV10, 0.33 (29%) in optB88-vdW and 0.29 (25%) in RPBE. In rev-vdW-DF2, all of them were too strong. RPBE's error is mostly that of NH₃ and two alkanes, which it binds too weakly or not at all. In rev-vdW-DF2, 7 differences between them of over 0.2 eV (0.61 on average) were 25% off, and 100% had the right sign. So rev-vdW-DF2 missed our pass mark (0.2 eV and 25%, with differences under 50% off and 85% right in sign). Trends between faces are barely tested. No measured case had a halogen, a precursor or a large ligand, or was on Mo or a compound.", "No measured case had B, Si, P, a bare cluster or a C–C scission, and the error in an energy of formation grows with each atom.", "A random 75 early fragments were searched again, about three times as hard and from another seed. In rev-vdW-DF2 that found a state over 0.1 eV lower (3% of a mean formation energy) in 6 of them, by at most 0.8 eV. The larger ones among them had had about 50 to 65 starts on PET-MAD, where later ones have 112."], "formation_energy_eV": {"reaction": "2 CH4(g) → C2* + 4 H2(g)", "rev-vdW-DF2": 3.47, "r²SCAN+rVV10": 3.83, "optB88-vdW": 3.29, "RPBE": 4.04, "range": "0.75 eV, 21% of their mean size (0.54 eV without RPBE)", "signs": "agree"}, "formation_energy_per_atom_eV": {"rev-vdW-DF2": 1.73, "r²SCAN+rVV10": 1.92, "optB88-vdW": 1.65, "RPBE": 2.02}, "in_rev-vdW-DF2": {"bonded": "C to 2 Al (×2)", "bonds_to_the_slab_Å": {"C1–Al(s)": [1.98, 2.02], "C2–Al(s)": [2.0, 2.02]}, "own_bonds_Å": {"C1–C2": 1.33}, "bader_charge_e": -2.48, "bader_charges_e": {"C1": -1.25, "C2": -1.23}, "work_function_eV": {"clean": 3.87, "with_it": 4.16}, "largest_move_of_a_slab_atom_Å": 0.38, "wavenumbers_cm-1": "146 366 428 445 522 1391", "poses_and_their_eV_above_it_on_the_structures_mesh": [["C to 3 Al (×2)", -0.07], ["C to 3 Al (×2)", -0.01], ["C to 2 Al (×2)", 0.0]], "structure_Å": "C1 0.00 0.00 1.22; C2 -0.35 1.28 1.23; Al(s) 1.60 -0.48 0.10; Al(s) -1.18 -1.13 0.10; Al(s) -1.96 1.75 0.11; Al(s) 0.86 2.45 0.15"}, "run_times": ["a search for a fragment's poses with the learned potential PET-MAD (92 atoms): 115 s on 16 vCPUs (Intel Xeon).", "relaxations with a learned potential, and not DFT (92 atoms): 6 s on one shared H100.", "rev-vdW-DF2 relaxation of a slab, 4 runs (90 to 92 atoms): 31 to 171 s each on 16 vCPUs (AMD EPYC, Intel Xeon).", "rev-vdW-DF2 single point on a slab, with a search for lower electronic states, 4 runs (90 to 92 atoms): 27 to 213 s each on 16 vCPUs (AMD EPYC, Intel Xeon).", "r²SCAN+rVV10 single point on a slab, with a search for lower electronic states, 2 runs (90 to 92 atoms): 115 to 370 s each on 16 vCPUs (AMD EPYC, Intel Xeon).", "optB88-vdW single point on a slab, with a search for lower electronic states, 2 runs (90 to 92 atoms): 38 to 170 s each on 16 vCPUs (AMD EPYC, Intel Xeon).", "RPBE single point on a slab, with a search for lower electronic states, 2 runs (90 to 92 atoms): 39 to 97 s each on 16 vCPUs (AMD EPYC, Intel Xeon).", "rev-vdW-DF2 force constants of an adsorbate by finite differences in the DFT code (92 atoms): 220 s on 16 vCPUs (AMD EPYC)."]}